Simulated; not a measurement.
{"formula": "K3Cd2Cl7", "space_group": "I4/mmm", "property": "orbital make-up of the electronic states", "method": {"name": "r²SCAN+rVV10, with Löwdin's projections of the states", "program": "our DFT code", "known_error": "In our tests on 61 crystals, our DFT code and VASP agreed within 0.05 eV on a centre and 1 point on a share nine times in ten, but another choice of orbitals often changes a share by 10 to 60% of itself, and typically moves a centre by 0.1 eV, or by 0.3 for an early metal's d and 0.7 for a metal's p."}, "notes": ["Our DFT code projects the states on free atoms' orbitals, made orthogonal by Löwdin's method, and our own script averages over energy, so counts and shares are approximate.", "A shell's centre is the mean energy of the middle 80% of its filled states, over all its element's atoms, and its marks are the means around their 10% and 90% points. Its count includes its share of the bonds, so a formally empty shell has one too.", "In our tests against measurement (in arXiv:1505.05245 and arXiv:2007.11150), r²SCAN put the d states of Zn and Cd 1.6 to 3.2 eV too high.", "Energies are from the valence-band top, and states are counted down to −17 eV. A shell may have gaps between its marks, so its centre is a mean and needn't be a level. Weight in a distant band can pull a mark far out, and the centre too.", "The shares of the highest filled and the lowest empty state are means over any states that are degenerate with them. Those within 0.3 eV can differ, since a flatter band nearby can outweigh that state.", "The remaining notes are on the crystal's structure and ground state.", "The gap of a halide in r²SCAN+rVV10 is typically 25 to 35% too narrow, by our tests."], "caution": "Some of these results are doubtful; see the notes after them.", "values": {"filled_shells": {"K 3p": {"electrons_per_atom": 6.0, "centre_eV": -11.77, "lower_mark_eV": -11.9, "upper_mark_eV": -11.7}, "Cd 4d": {"electrons_per_atom": 10.0, "centre_eV": -6.65, "lower_mark_eV": -7.0, "upper_mark_eV": -5.9}, "Cl 3p": {"electrons_per_atom": 5.7, "centre_eV": -1.27, "lower_mark_eV": -3.1, "upper_mark_eV": -0.4}}, "shares_within_0.3_eV_of_the_valence_band_top_percent": {"Cl 3p": 94, "Cd 4d": 6, "the rest": 1}, "shares_within_0.3_eV_of_the_conduction_band_bottom_percent": {"Cl 3p": 12, "the rest": 88}, "shares_of_the_highest_filled_state_percent": {"Cl 3p": 89, "Cd 4d": 10, "the rest": 1}, "shares_of_the_lowest_empty_state_percent": {"Cl 3p": 9, "the rest": 91}}, "structure": {"cell": {"a": 5.159, "c": 25.542}, "sites": [["K", "2a", 0, 0, 0], ["K", "4e", 0, 0, 0.1789], ["Cd", "4e", 0, 0, 0.3973], ["Cl", "2b", 0, 0, 0.5], ["Cl", "4e", 0, 0, 0.2979], ["Cl", "8g", 0, 0.5, 0.0966]], "relaxed_in": "r²SCAN+rVV10", "starting_structure": "a calculated one from the Alexandria database"}, "ground_state": {"method": "r²SCAN+rVV10", "program": "our DFT code", "energy_above_hull_meV_per_atom": 49, "magnetic_order": "none"}, "notes_on_the_results": {"notes": ["The highest energy at which K 3p holds most of the states is −11.60 eV, and the next band begins 4.35 eV above that.", "The rest of the states lies in shells that aren't named, such as most elements' outer s, or in no orbital, as between the atoms. At the conduction-band bottom it is so large that the named shells are a poor description. Most metals' empty p shells aren't projected on, so their neighbours' counts and shares take in part of that weight."]}, "run_times": {"this_property": ["Our DFT code, r²SCAN+rVV10 single point with density of states (12 atoms, 5×5×5 k-mesh, 11×11×11 k-mesh for the density of states): 33 s on 16 vCPUs (Intel Xeon)."]}}